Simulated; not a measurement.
{"formula": "Bi2S3", "space_group": "Pnma", "property": "a calculation that gave no result", "of": "the cohesive energy", "method": {"name": "diffusion Monte Carlo on cohesion, starting from the crystal as relaxed in r²SCAN+rVV10", "program": "Quantum ESPRESSO 7.5; QMCPACK 4.4.0", "in_general": "Fixed-node diffusion Monte Carlo on LDA's orbitals with ccECP pseudopotentials, extrapolated from two supercells and two time steps, without vibrations or spin–orbit coupling. In our tests this set-up missed twelve simple crystals' measurements without zero-point energy (Goldzak et al., 2022) by 0.05 eV per atom on average and 0.12 at most. r²SCAN's average was 0.06. This set-up missed some compounds of Ti or later groups' metals by up to 0.8. Quantum ESPRESSO gives the crystal's orbitals and size corrections, and QMCPACK its energy. The free atoms are QMCPACK's on PySCF's orbitals, or PySCF's alone for H, Li, Be, Na and Mg. Our own scripts extrapolate the energies."}, "notes": ["Its times may leave out other runs that it had begun."], "structure": {"cell": {"a": 11.361, "b": 3.987, "c": 11.076}, "sites": [["Bi", "4c", 0.0132, 0.25, 0.1742], ["Bi", "4c", 0.3393, 0.25, 0.9672], ["S", "4c", 0.0491, 0.25, 0.6286], ["S", "4c", 0.2141, 0.25, 0.3067], ["S", "4c", 0.3784, 0.25, 0.5573]], "relaxed_in": "r²SCAN+rVV10", "starting_structure": "a measured one from the Crystallography Open Database"}, "notes_on_the_results": {"notes": ["The calculation failed on Bi₂S₃ in Pnma. In one of its supercells the walk, or the fit of its trial wavefunction, was unstable."]}, "run_times": {"this_calculation": ["Quantum ESPRESSO, LDA ground states without and with the KZK finite-size correction (20 atoms, 24 k-points, 110 Ry cutoff): 4.5 min on 16 vCPUs (Intel Xeon)."]}}